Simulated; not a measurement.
{"formula": "CaWO4", "space_group": "I4_1/a", "property": "the optical frequencies, with the atoms that move in each", "method": {"name": "lattice dynamics at Γ, starting from the crystal as relaxed in vdW-DF2", "program": "VASP 6.6.1", "run_in": "vdW-DF2", "as_run": ["VASP calculated the vibrations at Γ from displacements in vdW-DF2, for the relaxed crystal."], "in_general": "The harmonic frequencies at the zone centre of the primitive cell are calculated in the ground state's own method and magnetic order, for a metal or an insulator. They leave out the longitudinal shift, anharmonicity and the rest of the zone, so they can't show that a crystal is stable. Against 15 or more crystals' measurements, r²SCAN's and HSE06's highest frequency was typically 2 or 3% off, more if soft. Our DFT code gives the force constants, or VASP the forces on displaced atoms, from which our own scripts take them. The scripts impose the crystal's symmetry and the acoustic sum rule, and find the modes."}, "notes": ["VASP calculated the vibrations at Γ from displacements in vdW-DF2, for the relaxed crystal."], "structure": {"origin_choice": 2, "cell": {"a": 5.353, "c": 11.669}, "sites": [["Ca", "4a", 0, 0.25, 0.125], ["W", "4b", 0, 0.25, 0.625], ["O", "16f", 0.1491, 0.0057, 0.7098]], "relaxed_in": "vdW-DF2", "starting_structure": "a measured one from the Crystallography Open Database"}, "values": {"lowest_optical_vibration_at_Γ_in_cm⁻¹": 90, "highest_vibration_at_Γ_without_the_longitudinal_shift_in_cm⁻¹": 862}, "notes_on_the_results": {"notes": ["Optical vibrations at Γ in cm⁻¹, each with the element that has the largest share of its kinetic energy: 90 (84% W), 112 (×2, 80% W), 144 (×2, 95% O), 163 (70% Ca), 181 (×2, 95% Ca), 185 (×2, 84% Ca), 198 (100% O), 203 (95% Ca), 227 (81% O), 251 (×2, 95% O), 263 (100% O), 284 (×2, 90% O), 311 (100% O), 311 (97% O), 377 (97% O), 381 (×2, 96% O), 410 (98% O), 411 (100% O), 740 (90% O), 746 (×2, 88% O), 752 (×2, 89% O), 791 (88% O), 861 (100% O), 862 (100% O). In a polar crystal these are the transverse frequencies.", "Each element's frequency in cm⁻¹, if one of its atoms moved in every primitive cell, all in step, with the other atoms held, as a root mean square over sites and directions: Ca 183, W 280 and O 497. The root mean square of all the frequencies at Γ, with the three acoustic ones as zero, is 428 cm⁻¹."]}, "run_times": {"this_calculation": ["VASP, vdW-DF2 forces in one displaced cell for Γ phonons, 10 runs (12 atoms, 75 k-points): 89 s to 3.6 min each on 16 vCPUs, summing to 28 min."]}}